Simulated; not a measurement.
{"material": "amorphous SiO₂/largely crystalline HfO₂ with an oxide layer of 50% Al and 50% Ta", "family": "dipole layers between amorphous silica and largely crystalline hafnia", "design": {"dopant": "Ta", "codopant": "Al", "share": 50}, "added_cations_1e14_per_cm2": {"Al": 3.63, "Ta": 3.63}, "method": "Learned potentials made this structure. NEP89 quenched the two films, and PET-MAD relaxed them, and then, with every mass set to 25 u, melted the middle of the stack at 5000 K, held it at 3200 K for 4.5 ps, cooled it to 1400 K in 9 ps and then to 100 K, and relaxed it. r²SCAN at 500 eV (PAW, Γ point, dipole correction) then relaxed it for up to 12 steps, towards 0.12 eV/Å. Atoms tagged 0 stayed where the potentials put them, and those tagged 2 moved as one body. The undoped stacks' and crystalline oxides' values were calculated beforehand in the DFT code, with the same PAW files. A threshold shift is the vacuum step of a blank, which is the same stack with a layer of HfO₂, less this stack's.", "check_against_measurements": "This method missed its check: for six elements, differences between mean shifts were 0.32 V off, where 0.25 was allowed and predicting no change gives 0.44. That supports a large change's direction, and not its size. The other quantities are unchecked. Measured with Al alone, in other stacks: +40 mV for each 10¹⁴/cm² (Suarez-Segovia et al., IEEE Electron Device Letters), and +0.12 V for 0.56 nm of its oxide (Zheng et al., IEEE Transactions on Electron Devices, 2022).", "limits": "There is no silicon channel, gate metal or fixed charge, and the layer was put at the interface by hand. The potentials have no explicit long-range electrostatics. PET-MAD's energies favour large dipoles more than r²SCAN's do, so it probably exaggerates differences between layers. The slab's free faces can set its gap. The melt's height is fixed by an assumed volume for each oxide, which the added thickness mostly repeats.", "note": "This is one small glass. Its step scatters from glass to glass by 0.6 to 1.2 V, depending on the layer, so only the mean of many is a prediction. A state's shares are as the DFT code divides it among the atoms, and another division would give other shares.", "zero_of_the_shifts": "The blank only adds HfO₂ to HfO₂, which should shift nothing, yet its vacuum step lies 0.26 ± 0.05 V from that of the stack with no layer, for an unknown cause. So the zero of these shifts is unsure by about that much, and those from the blank were mostly more negative than the measured ones.", "threshold_shift_of_all_cells_V": {"mean": 0.101, "standard_error": 0.066, "cells": 125, "mean_from_the_stack_with_no_layer": 0.368}, "r2SCAN": {"vacuum_step_hafnia_less_silica_eV": 0.71, "slab_gap_eV": 2.38, "highest_filled_state_shares": {"O": 0.95, "Si": 0.0, "Hf": 0.04, "Ta": 0.0, "Al": 0.0}, "lowest_empty_state_shares": {"O": 0.54, "Si": 0.46, "Hf": 0.0, "Ta": 0.0, "Al": 0.0}, "threshold_shift_V": -2.35, "largest_force_left_eV_per_angstrom": 0.088, "dopants": {"Al": {"effective_coordination_number": 4.18, "oxygen_bond_angstrom": 1.801, "share_of_its_oxygens_on_Si": 0.25, "share_of_its_oxygens_on_Hf": 0.5}, "Ta": {"effective_coordination_number": 4.46, "oxygen_bond_angstrom": 1.907, "share_of_its_oxygens_on_Si": 0.33, "share_of_its_oxygens_on_Hf": 0.39}}, "Si_O_Si_bridges": 42, "oxygens_on_one_Si": 11, "O_O_bonds": 0}, "HSE06_on_that_structure": {"vacuum_step_hafnia_less_silica_eV": 0.681, "slab_gap_eV": 3.375}, "structure_from_the_learned_potentials": {"cell_angstrom": [10.5, 10.5, 29.0], "elements": "O O Si O Si O Si O O O O Si O Si O O Si O O O O O O Si O O O O Si O O O Si Si Si O O Si O O Si O Si O O Si Si O O Si O Si Si O Si Si O O O O O O O O O O O Si O O Si Si O O Hf Hf O O O Hf Hf O O O O Hf Hf O Hf O Hf Hf O O O O O O O Hf Hf O O O O O O O O O Hf Hf O O O Hf Hf O O Hf O Hf O O O O Hf O Hf Hf O Hf Hf O O O O O Hf O Hf O O O O O O Ta O O O Al O Al O Al O O Al O O O O Ta O Ta O Ta", "tags": "000011001110110101010000001100001000010110110011101011110100011001001010111221221112122122212111212211112111122112121222212221112221122212121221111111111111111111111111", "positions_angstrom": [[2.664, 7.051, 7.459], [5.564, 3.476, 7.93], [6.219, 0.589, 6.96], [2.446, 10.055, 8.87], [4.274, 6.41, 13.802], [7.67, 10.142, 10.378], [6.163, 3.412, 6.43], [1.375, 8.033, 5.426], [7.798, 8.324, 12.298], [6.539, 6.66, 10.039], [10.139, 7.342, 12.372], [8.824, 4.387, 7.248], [4.641, 6.582, 12.188], [6.425, 1.59, 13.437], [7.292, 1.156, 8.072], [0.868, 5.614, 10.868], [5.41, 6.345, 5.936], [3.972, 7.226, 9.748], [6.736, 7.254, 5.627], [9.254, 8.673, 14.524], [0.376, 8.959, 7.677], [8.032, 5.595, 7.928], [9.531, 3.603, 8.488], [0.558, 3.048, 8.51], [3.46, 4.846, 8.508], [6.916, 9.828, 6.226], [7.809, 2.409, 13.049], [5.54, 1.062, 10.157], [0.179, 8.973, 6.079], [4.008, 6.889, 5.242], [3.392, 2.081, 8.53], [5.607, 4.732, 5.612], [0.594, 4.081, 11.302], [7.649, 8.38, 6.418], [3.836, 6.4, 8.386], [9.908, 4.815, 6.107], [5.872, 1.86, 5.963], [8.834, 7.65, 13.332], [5.21, 6.528, 7.535], [1.017, 8.093, 10.145], [8.763, 2.48, 11.752], [7.77, 8.082, 8.028], [5.215, 7.273, 10.853], [9.188, 6.885, 9.902], [9.162, 8.438, 5.78], [3.307, 0.58, 7.908], [7.817, 6.789, 9.023], [1.175, 3.923, 16.021], [9.512, 3.93, 11.631], [0.934, 4.253, 6.002], [2.948, 5.428, 13.977], [4.21, 3.451, 8.794], [7.074, 1.032, 9.716], [6.669, 0.077, 12.861], [1.423, 8.855, 8.848], [6.908, 9.514, 11.687], [0.987, 2.714, 5.38], [4.411, 3.499, 10.373], [1.383, 4.032, 7.531], [1.86, 5.415, 5.368], [4.829, 0.07, 7.656], [1.04, 3.113, 10.044], [7.944, 2.228, 10.39], [2.594, 0.757, 6.453], [7.766, 3.491, 6.448], [5.111, 2.192, 12.763], [0.278, 0.039, 5.573], [2.464, 6.873, 5.839], [5.526, 8.818, 11.182], [0.528, 1.597, 7.762], [10.472, 6.961, 10.864], [1.073, 1.298, 6.232], [7.964, 6.982, 19.412], [7.835, 10.496, 19.921], [9.175, 5.291, 19.672], [2.599, 8.746, 23.337], [1.129, 8.749, 21.944], [0.614, 7.319, 16.31], [9.1, 8.758, 21.736], [2.601, 1.744, 23.337], [9.082, 8.847, 19.603], [10.327, 0.11, 19.998], [5.022, 6.792, 20.113], [1.454, 10.498, 23.758], [8.3, 9.353, 17.689], [2.6, 5.242, 23.335], [0.017, 3.496, 22.221], [2.448, 3.409, 19.751], [7.854, 5.248, 23.321], [3.898, 6.995, 23.707], [5.263, 6.997, 22.231], [3.715, 1.775, 19.539], [3.897, 10.496, 23.712], [5.073, 0.215, 19.976], [0.437, 10.196, 16.234], [5.06, 2.044, 17.875], [9.1, 1.747, 21.739], [7.106, 4.41, 16.594], [1.132, 5.245, 21.938], [5.261, 10.497, 22.234], [3.775, 5.092, 19.631], [2.572, 10.357, 19.461], [1.611, 1.751, 14.332], [10.47, 5.268, 18.156], [3.846, 8.751, 21.751], [3.718, 3.043, 15.289], [0.186, 8.74, 18.288], [4.954, 3.367, 20.16], [3.17, 8.207, 17.578], [6.376, 8.748, 21.938], [5.264, 3.496, 22.231], [1.175, 3.558, 18.157], [10.26, 3.505, 20.093], [6.378, 1.745, 21.945], [10.364, 7.03, 20.109], [0.019, 6.997, 22.22], [3.778, 8.676, 19.552], [9.151, 7.0, 23.689], [6.707, 10.495, 23.756], [7.853, 8.748, 23.323], [9.104, 5.249, 21.736], [6.255, 6.805, 18.445], [1.453, 3.497, 23.758], [9.149, 10.5, 23.7], [3.85, 1.744, 21.751], [3.197, 10.274, 15.514], [0.98, 0.243, 18.219], [8.185, 6.325, 13.983], [7.855, 1.746, 23.327], [0.015, 10.5, 22.224], [3.898, 3.492, 23.707], [6.483, 0.034, 18.367], [8.871, 1.881, 19.578], [6.378, 5.248, 21.937], [6.708, 3.5, 23.752], [1.456, 6.994, 23.752], [2.521, 5.207, 17.992], [9.148, 3.498, 23.692], [1.343, 6.878, 18.213], [3.85, 5.243, 21.751], [4.503, 1.318, 16.056], [1.132, 1.748, 21.942], [6.709, 6.999, 23.751], [5.686, 8.66, 18.779], [5.551, 5.577, 14.372], [7.457, 1.826, 18.117], [1.257, 10.057, 13.254], [2.226, 3.762, 14.566], [5.865, 7.13, 16.478], [8.424, 6.958, 16.543], [5.36, 4.967, 18.33], [4.464, 1.975, 11.191], [4.043, 7.778, 14.611], [4.133, 8.714, 16.117], [10.034, 1.424, 11.845], [6.481, 3.46, 18.122], [1.419, 3.477, 12.584], [7.769, 3.886, 19.353], [1.569, 0.001, 14.954], [2.829, 1.226, 11.433], [5.316, 10.017, 16.702], [6.154, 1.545, 15.02], [10.311, 1.908, 18.118], [1.322, 1.232, 12.483], [2.572, 7.057, 19.824], [7.019, 5.923, 15.53], [2.386, 1.752, 17.752], [9.634, 8.422, 16.39]]}, "structure_after_r2SCAN": {"cell_angstrom": [10.5, 10.5, 29.0], "elements": "O O Si O Si O Si O O O O Si O Si O O Si O O O O O O Si O O O O Si O O O Si Si Si O O Si O O Si O Si O O Si Si O O Si O Si Si O Si Si O O O O O O O O O O O Si O O Si Si O O Hf Hf O O O Hf Hf O O O O Hf Hf O Hf O Hf Hf O O O O O O O Hf Hf O O O O O O O O O Hf Hf O O O Hf Hf O O Hf O Hf O O O O Hf O Hf Hf O Hf Hf O O O O O Hf O Hf O O O O O O Ta O O O Al O Al O Al O O Al O O O O Ta O Ta O Ta", "tags": "000011001110110101010000001100001000010110110011101011110100011001001010111221221112122122212111212211112111122112121222212221112221122212121221111111111111111111111111", "positions_angstrom": [[2.664, 7.051, 7.459], [5.564, 3.476, 7.93], [6.219, 0.589, 6.96], [2.446, 10.055, 8.87], [4.685, 6.241, 13.771], [7.781, 10.075, 10.314], [6.163, 3.412, 6.43], [1.375, 8.033, 5.426], [8.007, 8.328, 12.312], [6.655, 6.631, 10.025], [10.386, 7.386, 12.23], [8.824, 4.387, 7.248], [4.881, 6.463, 12.141], [6.624, 1.589, 13.399], [7.292, 1.156, 8.072], [1.007, 5.53, 10.779], [5.41, 6.345, 5.936], [4.069, 7.209, 9.746], [6.736, 7.254, 5.627], [9.648, 8.552, 14.46], [0.376, 8.959, 7.677], [8.032, 5.595, 7.928], [9.531, 3.603, 8.488], [0.558, 3.048, 8.51], [3.46, 4.846, 8.508], [6.916, 9.828, 6.226], [7.998, 2.405, 13.006], [5.666, 1.064, 10.146], [0.179, 8.973, 6.079], [4.008, 6.889, 5.242], [3.392, 2.081, 8.53], [5.607, 4.732, 5.612], [0.759, 4.016, 11.29], [7.649, 8.38, 6.418], [3.836, 6.4, 8.386], [9.908, 4.815, 6.107], [5.872, 1.86, 5.963], [9.126, 7.626, 13.244], [5.21, 6.528, 7.535], [1.177, 7.971, 10.033], [8.949, 2.424, 11.722], [7.77, 8.082, 8.028], [5.342, 7.239, 10.833], [9.324, 6.84, 9.816], [9.162, 8.438, 5.78], [3.307, 0.58, 7.908], [7.905, 6.792, 9.015], [1.632, 3.742, 15.947], [9.678, 3.882, 11.607], [0.934, 4.253, 6.002], [3.346, 5.301, 13.946], [4.21, 3.451, 8.794], [7.191, 0.991, 9.715], [6.836, 0.088, 12.774], [1.49, 8.811, 8.777], [7.072, 9.468, 11.669], [0.987, 2.714, 5.38], [4.464, 3.501, 10.359], [1.383, 4.032, 7.531], [1.86, 5.415, 5.368], [4.829, 0.07, 7.656], [1.118, 3.047, 10.005], [8.125, 2.149, 10.361], [2.594, 0.757, 6.453], [7.766, 3.491, 6.448], [5.318, 2.216, 12.723], [0.278, 0.039, 5.573], [2.464, 6.873, 5.839], [5.68, 8.77, 11.19], [0.528, 1.597, 7.762], [10.632, 6.884, 10.757], [1.073, 1.298, 6.232], [8.711, 6.79, 19.302], [8.559, 10.312, 19.728], [9.912, 5.095, 19.517], [3.406, 8.546, 23.161], [1.936, 8.549, 21.767], [1.211, 7.088, 16.159], [9.907, 8.557, 21.56], [3.408, 1.544, 23.16], [9.768, 8.653, 19.471], [11.075, -0.115, 19.822], [5.81, 6.614, 19.935], [2.26, 10.297, 23.581], [8.881, 9.065, 17.543], [3.407, 5.042, 23.158], [0.824, 3.295, 22.045], [3.222, 3.206, 19.578], [8.661, 5.048, 23.145], [4.705, 6.795, 23.53], [6.07, 6.796, 22.055], [4.491, 1.594, 19.438], [4.704, 10.295, 23.536], [5.842, 0.003, 19.809], [0.981, 9.963, 16.105], [5.796, 1.896, 17.777], [9.907, 1.546, 21.563], [7.726, 4.078, 16.291], [1.939, 5.045, 21.762], [6.068, 10.296, 22.057], [4.558, 4.909, 19.448], [3.309, 10.189, 19.361], [1.978, 1.616, 14.208], [11.198, 5.069, 18.013], [4.653, 8.55, 21.575], [4.119, 2.898, 15.19], [0.798, 8.52, 18.114], [5.729, 3.185, 20.005], [3.652, 8.171, 17.446], [7.182, 8.548, 21.761], [6.071, 3.295, 22.054], [1.871, 3.374, 18.061], [11.034, 3.303, 19.898], [7.185, 1.544, 21.768], [11.155, 6.814, 19.926], [0.826, 6.797, 22.043], [4.507, 8.497, 19.411], [9.958, 6.8, 23.513], [7.514, 10.294, 23.579], [8.66, 8.548, 23.146], [9.91, 5.048, 21.56], [7.032, 6.646, 18.262], [2.26, 3.296, 23.581], [9.956, 10.299, 23.523], [4.656, 1.543, 21.574], [3.651, 10.157, 15.313], [1.728, -0.04, 18.071], [8.592, 6.211, 13.781], [8.662, 1.545, 23.151], [0.822, 10.299, 22.048], [4.705, 3.292, 23.53], [7.175, -0.155, 18.16], [9.625, 1.665, 19.383], [7.185, 5.048, 21.76], [7.515, 3.3, 23.576], [2.263, 6.794, 23.576], [3.24, 5.016, 17.836], [9.955, 3.298, 23.516], [2.042, 6.692, 18.08], [4.656, 5.042, 21.574], [4.854, 1.219, 16.096], [1.938, 1.548, 21.766], [7.516, 6.798, 23.574], [6.344, 8.459, 18.528], [5.989, 5.38, 14.22], [8.223, 1.591, 17.896], [1.562, 9.961, 13.107], [2.634, 3.613, 14.475], [6.486, 6.845, 16.319], [9.014, 6.646, 16.406], [6.164, 4.791, 18.178], [4.624, 1.988, 11.181], [4.532, 7.624, 14.57], [4.557, 8.679, 15.974], [10.205, 1.361, 11.826], [7.239, 3.238, 17.882], [1.626, 3.407, 12.525], [8.552, 3.666, 19.105], [2.01, -0.147, 14.786], [3.02, 1.204, 11.328], [5.756, 9.909, 16.605], [6.462, 1.498, 14.973], [11.102, 1.654, 17.969], [1.531, 1.158, 12.392], [3.354, 6.849, 19.642], [7.532, 5.648, 15.334], [3.171, 1.504, 17.546], [10.204, 8.148, 16.264]]}, "run_times": ["melt and quench of 2 cells with the learned potential PET-MAD, 64 runs (168 atoms): 2,241 to 5,120 s each on 4 vCPUs (AMD EPYC, Intel Xeon).", "r²SCAN relaxation, 128 runs (168 atoms): 85 to 1,260 s each on 16 vCPUs (AMD EPYC, Intel Xeon).", "HSE06 single point, 3 runs (168 atoms): 426 to 1,190 s each on 16 vCPUs (AMD EPYC, Intel Xeon)."]}